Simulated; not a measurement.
{"formula": "LaGdZn2Sb2O2", "space_group": "P4mm", "property": "magnetic ground state among collinear orders", "method": {"name": "r²SCAN", "program": "dft", "known_error": "On compounds whose moments are Gd's in our tests, it told rightly whether a magnet has a net moment or is an antiferromagnet in 74 of 88, and gave a net moment to 14 of the 68 antiferromagnets. Its competing phases and elements may have used any of our builds. Put on one zero, their energies agreed within 0.13 meV per atom in nine of ten, but about one magnetic run in fifty ended in another state."}, "notes": ["The moments are spins alone, and a site's is that within a sphere whose radius is about 0.4 of its atom's shortest bond.", "The values with spin–orbit coupling rest on a further run, with no atom moved and the spins started along c. All the others leave it out.", "The ground state's two gaps alone don't show whether spin–orbit coupling has inverted the bands.", "With spin–orbit coupling a gap in r²SCAN is usually too narrow, unless the bands are inverted, so it needn't be nearer the real one than the gap without."], "caution": "Some of these results are doubtful; see the notes after them.", "values": {"magnetic_order": "antiferromagnetic", "kind_of_order_is_decided_in_this_method": true, "net_moment_μB_per_formula_unit": 0.0, "site_moments_μB": {"Gd": [6.87, -6.87]}, "with_spin_orbit": {"sizes_of_spin_moments_μB": {"Gd": 6.84}}, "without_it_on_the_same_k_points": {"sizes_of_spin_moments_μB": {"Gd": 6.87}}, "list_of_orders": [{"order": "the ground state's order (spins opposed in all of the Gd–Gd pairs at 4.16 Å and all at 9.54 Å)", "energy_meV_per_magnetic_atom": -1.9}, {"order": "spins opposed in all of the Gd–Gd pairs at 4.16 Å and none at 9.54 Å", "energy_meV_per_magnetic_atom": -1.9}, {"order": "spins opposed in half of the Gd–Gd pairs at 4.16 Å and all at 9.54 Å", "energy_meV_per_magnetic_atom": -0.9}, {"order": "spins opposed in half of the Gd–Gd pairs at 4.16 Å and none at 9.54 Å", "energy_meV_per_magnetic_atom": -0.9}, {"order": "parallel spins", "energy_meV_per_magnetic_atom": 0}]}, "structure": {"cell": {"a": 4.163, "c": 9.543}, "sites": [["La", "1a", 0, 0, 0], ["Gd", "1b", 0.5, 0.5, 0.2326], ["Zn", "2c", 0.5, 0, 0.6165], ["Sb", "1a", 0, 0, 0.4352], ["Sb", "1b", 0.5, 0.5, 0.7979], ["O", "2c", 0.5, 0, 0.1254]], "relaxed_in": "r²SCAN", "starting_structure": "a calculated one from the Open Quantum Materials Database"}, "ground_state": {"method": "r²SCAN", "program": "dft", "energy_above_hull_meV_per_atom": 6}, "notes_on_the_results": {"notes": ["By their coarse meshes of k-points, the list's energies can be several meV off.", "Spins are opposed in all of the Gd–Gd pairs at 4.16 Å and in none at 5.89 Å. The spins form alternating (111) layers, 2.8 Å apart.", "This is the lowest state found from six collinear starts. The list's distances and energies, per Gd, are from rougher runs with fewer k-points, on the structure relaxed from parallel spins. With the full k-points, and relaxed only where that promised a gain, this state lies 2.0 meV per Gd below parallel spins. Relaxing this order promised next to no gain, so its structure is the one to which the parallel start relaxed. The list leaves out further states, from 0.0 up.", "In r²SCAN, a gap as narrow as this crystal's is often half the real one, or less."]}}